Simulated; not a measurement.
{"formula": "Ni4As3Se5", "space_group": "R3", "property": "magnetic moments under pressure", "method": {"name": "r²SCAN, from cells of slightly less and more volume with the shape and atoms relaxed, at 0 K", "program": "dft", "known_error": "In our tests of r²SCAN on three strongly magnetic metals, the net moment's fall with pressure was within 12% of the measured one in two of them, but three times too small in YFe₂, and in 29 crystals whose d ln m/d ln V was 1 or more, another meta-GGA found no magnetic order in half, and typically differed by a factor of two in the rest."}, "structure": {"cell": {"a": 8.341, "c": 10.143}, "sites": [["Ni", "3a", 0, 0, 0], ["Ni", "9b", 0.0004, 0.4958, 0.9956], ["As", "9b", 0.0893, 0.4167, 0.7891], ["Se", "3a", 0, 0, 0.376], ["Se", "3a", 0, 0, 0.615], ["Se", "9b", 0.0089, 0.7555, 0.8695]], "relaxed_in": "r²SCAN", "starting_structure": "a calculated one, made by putting other elements into a structure from the Materials Project or the Crystallography Open Database and relaxing it with the learned potential PET-OMat"}, "values": {"log_moment_slope_with_log_volume": 5.94, "hydrostatic_bulk_modulus_GPa": 90.9}, "ground_state": {"method": "r²SCAN", "program": "dft", "energy_above_hull_meV_per_atom": 21, "magnetic_order": "ferrimagnetic", "kind_of_order_is_decided_in_this_method": false}, "notes_on_the_results": {"notes": ["With 2% less and more volume (steps of 0.02 in ln V), and the shape and atoms relaxed, in the same magnetic order, the pressure changes by +1.93 and −1.70 GPa, which is a bulk modulus of 90.9 GPa. Each 1% of volume changes a by 0.34% and c by 0.33%.", "The integral of the spin density's size, which is 0.22 μB per atom, changes by −11.15% when squeezed and by +12.62% when stretched, so d ln m/d ln V is 5.94. The net moment changes by −0.084 and +0.145 μB per formula unit.", "The remaining notes are on the crystal's structure and ground state.", "The magnetic order is undecided, since most of the net moment is that of Ni spins, alone or in chains or layers, on which the other spins' couplings largely cancel, and no order was obtained that differs only in that these alternate. Only some starts reach its moments, and DFT often gives such a metal moments that the real one lacks, so this one's may not be real."]}, "run_times": {"this_property": ["r²SCAN relaxation in a fixed cell, 9 runs (12 atoms, 432 k-points, spin-polarised): from 2.3 min to 6.2 min (both of those: 3 steps) on 16 vCPUs, summing to 40 min."]}}